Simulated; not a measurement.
{"formula": "Cr2Rh5Ge", "space_group": "Pbam", "property": "magnetocrystalline anisotropy and orbital moments", "method": {"name": "r²SCAN with spin–orbit coupling, in the projected form, by second variation, summed by tetrahedra, without the spins' canting", "program": "dft", "known_error": "On 20 ferromagnetic metals in our tests, given their measured structures and orders, it had the measured easy direction for 16 and the anisotropy constant within a factor of two for 10, but another order can reverse its sign. r²SCAN has no unique form for spins that can tilt. On 60 random magnets with small cells, in the DFT code but with smearing, older PAW data and coarser k-meshes, the spin–orbit part in its multicollinear form, which we trust less, differed from the projected form's by a median of 21%, and had the other sign for 6."}, "notes": ["The anisotropy field is 2K/M, the magnetic hardness is √(K/μ₀M²), and the bound on the energy product is for a coercivity as large as that field.", "The anisotropy is for 0 K, and includes the dipolar energy. We haven't tested the orbital moments against measurements.", "An element's sites are numbered as they come in the structure.", "The remaining notes are on the crystal's structure and ground state.", "r²SCAN puts the magnetic metals Cr, Fe and Co too low in energy beside many of their compounds, so one that has been made can seem unstable, most of all where that element is among its competing phases.", "r²SCAN can give a metal moments that are too large, or that the real one lacks, and can choose the wrong order."], "values": {"anisotropy_constant_MJ_per_m3": 0.1, "anisotropy_energy_meV_per_magnetic_atom": 0.035, "easy_axis": "a", "hard_axis": "b", "direction_is_clear_of_the_k_point_error": true, "anisotropy_field_T": 0.57, "magnetic_hardness_parameter": 0.78, "bound_on_the_energy_product_kJ_per_m3": 42, "spin_magnetisation_T": 0.46, "orbital_moments_μB": {"spins along a": {"Cr": 0.006, "Rh1": 0.035, "Rh2": 0.025, "Rh3": 0.056}, "spins along c": {"Cr": 0.013, "Rh1": 0.042, "Rh2": 0.036, "Rh3": 0.043}}}, "structure": {"cell": {"a": 5.313, "b": 10.53, "c": 3.901}, "sites": [["Cr", "4g", 0.1913, 0.1393, 0], ["Rh", "2b", 0, 0, 0.5], ["Rh", "4g", 0.1988, 0.3882, 0], ["Rh", "4h", 0.0548, 0.7455, 0.5], ["Ge", "2d", 0, 0.5, 0.5]], "relaxed_in": "r²SCAN", "starting_structure": "a guess, made by putting other elements into another crystal's structure, and relaxing or resizing it with learned potentials"}, "ground_state": {"method": "r²SCAN", "program": "dft", "energy_above_hull_meV_per_atom": 7, "magnetic_order": "ferromagnetic"}, "notes_on_the_results": {"notes": ["Spin–orbit coupling is added to the collinear state by second variation. In r²SCAN the spin moments within atomic spheres are Cr 2.84, Rh1 −0.30, Rh2 −0.25, Rh3 −0.43, Ge −0.04 μB. The magnetic atoms are taken to be those of Cr.", "The easiest direction is a. Spins along c cost 0.0353 meV per magnetic atom more, and along b, the hardest, 0.0733. The barrier between the first two is K = 0.104 MJ/m³, to within about 0.045 from the k-points and how they are summed.", "In meV per magnetic atom, the energy along c less that along a is made of +0.0305 from spin–orbit coupling in second variation with smearing, −0.0047 from removing the smearing and +0.0094 from the dipolar fields between the atoms (without a sample's shape). Half the change in each element's spin–orbit energy is Cr +0.0315, Rh +0.0010, Ge +0.0009. That splits what two elements cause together equally between them, and would add up to the first part if second order were exact.", "Orbital moments are means over a site's atoms, projected on orthogonalised (Löwdin) atomic orbitals, in second variation, and positive where parallel to the atom's spin.", "The dipolar part is summed over the spin density of the run without spin–orbit coupling. It leaves out each atom's field on itself, taking an atom to be all the points that lie nearest to it. With touching spheres as the atoms, it would be +0.0093 meV per magnetic atom, in place of +0.0094.", "In its projected form, r²SCAN sees the spin density only along the direction that is being tested, so a tilt of the spins away from that direction has no exchange field. Symmetry lets the spins cant when they lie along some of these directions. The projected form leaves out the energy of that canting, which can exceed the whole anisotropy, and reverse its sign.", "The finest k-mesh has 1,728 points. The directions' energies are summed on it by tetrahedra, which have no smearing but converge more slowly with the k-mesh. The density, the spin and orbital moments and the elements' shares have a Gaussian smearing of 0.1 eV. The PAW data and the cutoff, of 528 eV, are the defaults of the DFT code."]}, "run_times": {"this_property": ["r²SCAN single point (16 atoms, 216 k-points, spin-polarised): 49 s on 8 vCPUs (Intel Xeon).", "NumPy and SciPy, dipolar sum over the spin density: 6 s on 8 vCPUs (Intel Xeon).", "r²SCAN single point with force-theorem magnetic anisotropy, continued from the converged state (16 atoms, 216 k-points, 1,728-point k-mesh for the non-self-consistent bands, spin-polarised): 6.0 min on 8 vCPUs (Intel Xeon).", "Together these used 55 vCPU-minutes."]}}